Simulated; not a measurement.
{"formula": "C7H13NO2S2", "space_group": "P2_1", "property": "band gap under pressure", "method": {"name": "r²SCAN+rVV10, from cells of slightly less and more volume with the shape and atoms relaxed, at 0 K", "program": "dft", "known_error": "In our tests of r²SCAN on nine mostly stiff crystals without moments, the gap's dE/d ln V was on average 1.0 eV from the measured one and its dE/dP 7 meV per GPa, though a soft crystal's error per GPa can be many times that."}, "notes": ["Its molecules, chains or layers are only weakly bound to one another, so the modulus, and any slope per GPa, is rough.", "The remaining notes are on the crystal's structure and ground state.", "In a crystal of molecules, the gap in r²SCAN+rVV10 was typically 35 to 45% narrower than by G₀W₀ in our tests."], "caution": "Some of these results are doubtful; see the notes after them.", "values": {"gap_slope_with_pressure_meV_per_GPa": -30.6, "gap_slope_with_log_volume_eV": 0.43, "least_direct_gap_slope_with_log_volume_eV": 0.2, "hydrostatic_bulk_modulus_GPa": 14.1}, "structure": {"cell": {"a": 6.39, "b": 8.511, "c": 8.345, "beta": 104.68}, "sites": [["C", "2a", 0.0216, 0, 0.368], ["C", "2a", 0.1975, 0.5863, 0.0781], ["C", "2a", 0.1827, 0.1074, 0.317], ["C", "2a", 0.2317, 0.958, 0.7036], ["C", "2a", 0.3927, 0.4832, 0.1562], ["C", "2a", 0.4319, 0.3834, 0.0146], ["C", "2a", 0.4396, 0.1783, 0.6329], ["H", "2a", 0.0633, 0.876, 0.3605], ["H", "2a", 0.0611, 0.5095, 0.0242], ["H", "2a", 0.1406, 0.518, 0.7133], ["H", "2a", 0.1493, 0.6618, 0.1677], ["H", "2a", 0.134, 0.2303, 0.3206], ["H", "2a", 0.1898, 0.9099, 0.8124], ["H", "2a", 0.1925, 0.0803, 0.1914], ["H", "2a", 0.2305, 0.6606, 0.9808], ["H", "2a", 0.2865, 0.8619, 0.6364], ["H", "2a", 0.3037, 0.2597, 0.6016], ["H", "2a", 0.3515, 0.4046, 0.2479], ["H", "2a", 0.3453, 0.1877, 0.8969], ["H", "2a", 0.4161, 0.7482, 0.3192], ["O", "2a", 0.3044, 0.2597, 0.9855], ["O", "2a", 0.4403, 0.9192, 0.0657], ["N", "2a", 0.4094, 0.0725, 0.7636], ["S", "2a", -0.0155, 0.0349, 0.5737], ["S", "2a", 0.4602, 0.0886, 0.4386]], "relaxed_in": "r²SCAN+rVV10", "starting_structure": "a measured one from the Crystallography Open Database"}, "ground_state": {"method": "r²SCAN+rVV10", "program": "dft", "energy_above_hull_meV_per_atom": 150, "band_gap_eV": 4.32, "magnetic_order": "none"}, "notes_on_the_results": {"notes": ["With 2% less and more volume (steps of 0.02 in ln V), and the shape and atoms relaxed, the pressure changes by +0.31 and −0.25 GPa, which is a bulk modulus of 14.1 GPa. Each 1% of volume changes a by 0.37%, b by 0.39% and c by 0.25%, and the angles too.", "The r²SCAN+rVV10 gap changes by −8 meV when squeezed and by +10 meV when stretched, so dE/d ln V is 0.43 eV and dE/dP is −30.6 meV per GPa.", "The least direct gap changes by −3 meV when squeezed and by +5 meV when stretched, so its dE/d ln V is 0.20 eV and its dE/dP is −14.0 meV per GPa.", "A slope of under 1 eV in the volume is within the method's error, so even its sign is unsure.", "The remaining notes are on the crystal's structure and ground state.", "Its volume ends 5% smaller than in the measured structure from which it began. The calculation leaves out thermal and zero-point expansion."]}, "run_times": {"this_property": ["r²SCAN+rVV10 relaxation in a fixed cell, 9 runs (50 atoms, 90 k-points): from 28 s (2 steps) to 2.0 min (9 steps) on 16 vCPUs (Intel Xeon), summing to 9.9 min.", "r²SCAN+rVV10 single point with band energies, 3 runs (50 atoms, 24 k-points, bands at 41 k-points): 15 to 38 s each on 16 vCPUs (Intel Xeon), summing to 79 s.", "Together these used 3.0 vCPU-hours."]}}